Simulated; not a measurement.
{"formula": "MgNi2Zn", "space_group": "Fm-3m", "property": "magnetic ground state among collinear orders", "method": {"name": "r²SCAN", "program": "dft", "known_error": "On metals of V to Ni other than oxides and halides in our tests, it told rightly whether a magnet has a net moment or is an antiferromagnet in 82 of 96, made strong magnets' net moments 14% too large on average, and gave moments to 13 of 22 that have no magnetic order. Its competing phases and elements may have used any of our builds. Put on one zero, their energies agreed within 0.13 meV per atom in nine of ten, but about one magnetic run in fifty ended in another state."}, "notes": ["The moments are spins alone, and a site's is that within a sphere whose radius is about 0.4 of its atom's shortest bond.", "The polarisation is averaged over about 0.1 eV.", "Moments that are too large can reverse the polarisation's sign, as they do in iron.", "In our tests r²SCAN made most magnetic metals' net moments too large, a few by over half. A weak moment can be several times too large, and even a large one may not be real."], "caution": "Some of these results are doubtful; see the notes after them.", "values": {"magnetic_order": "ferromagnetic", "kind_of_order_is_decided_in_this_method": true, "net_moment_μB_per_formula_unit": 0.37, "magnetisation_T": 0.087, "site_moments_μB": {"Ni": 0.22}, "spin_polarisation_at_fermi_level_percent": 36, "list_of_orders": [{"order": "parallel spins", "energy_meV_per_magnetic_atom": 0}, {"order": "no moments", "energy_meV_per_magnetic_atom": 5.8}]}, "structure": {"cell": {"a": 5.836}, "sites": [["Mg", "4a", 0, 0, 0], ["Ni", "8c", 0.25, 0.25, 0.25], ["Zn", "4b", 0.5, 0.5, 0.5]], "relaxed_in": "r²SCAN", "starting_structure": "a calculated one from the Alexandria database"}, "ground_state": {"method": "r²SCAN", "program": "dft", "energy_above_hull_meV_per_atom": 50}, "notes_on_the_results": {"notes": ["By their coarse meshes of k-points, the list's energies can be several meV off.", "DFT often gives a metal weak moments that the real one lacks, so this one's may not be real.", "This is the lowest state found from seven collinear starts. The list's distances and energies, per Ni, are from rougher runs with fewer k-points, on the structure relaxed from parallel spins. With the two compared states relaxed and with the full k-points, the best other state lies 6.8 meV per Ni higher."]}}